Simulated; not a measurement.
{"formula": "Ag2Au3Zn2", "space_group": "Immm", "property": "Mössbauer parameters", "of": {"nucleus": "197Au"}, "method": {"name": "r²SCAN", "program": "dft", "known_error": "Those of linear gold(I) were 11 to 38% too small, and those of square-planar gold(III) up to 1.9 mm/s off, most of all where the measured one is near zero."}, "notes": ["Spin–orbit coupling is left out, which can move the gradients at and beside Au. In our tests it moved some heavy elements' by next to nothing, and Bi's in Bi₂Se₃ by over half."], "values": {"sites": {"Au1": {"isomer_shift_mm_per_s": null, "quadrupole_splitting_mm_per_s": -1.97, "Vzz_1e21_V_per_m2": -17.3, "asymmetry": 0.69, "Vzz_axis": "along a (towards a neighbouring Au)"}, "Au2": {"isomer_shift_mm_per_s": null, "quadrupole_splitting_mm_per_s": -1.25, "Vzz_1e21_V_per_m2": -11.5, "asymmetry": 0.34, "Vzz_axis": "along a (towards a neighbouring Au)"}}}, "structure": {"cell": {"a": 2.864, "b": 4.195, "c": 19.456}, "sites": [["Ag", "4i", 0, 0, 0.4282], ["Au", "2a", 0, 0, 0], ["Au", "4j", 0.5, 0, 0.2965], ["Zn", "4j", 0.5, 0, 0.1556]], "relaxed_in": "r²SCAN", "starting_structure": "a calculated one from the Alexandria database"}, "ground_state": {"method": "r²SCAN", "program": "dft", "energy_above_hull_meV_per_atom": 66, "magnetic_order": "none"}, "notes_on_the_results": {"notes": ["The parameters are for atoms at rest. Velocities are for the γ ray of 77.3 keV. The splitting has the sign of eQVzz, for the ground level's tabulated quadrupole moment Q of +547 mb (Stone, IAEA, INDC(NDS)-0833, 2021). A site's number counts its element's sites in the structure's order.", "At Au1 the isomer shift comes out as +1.01 mm/s.", "At Au2 the isomer shift comes out as +0.77 mm/s.", "By Löwdin's projections in the DFT code, Au1's d orbitals hold 9.80 electrons, and dxy + dx²−y² − (dxz + dyz)/2 − dz² is +0.03, with z along the axis of Vzz; Au2's d orbitals hold 9.78 electrons, and dxy + dx²−y² − (dxz + dyz)/2 − dz² is +0.01, with z along the axis of Vzz. These counts move charge from anions to cations, so they compare only between sites with like neighbours, and to about 0.03 electron. A positive imbalance makes Vzz more positive, but uneven p orbitals, which aren't counted, often outweigh it.", "The isomer shift is against a source in Pt, from the density at the nucleus by a straight line that is fitted to the measured shifts of 12 sites. It misses those by nearly a fifth of their range, so the shift isn't given as a value."]}, "run_times": {"this_property": ["r²SCAN single point with electric field gradients (7 atoms, 4,096 k-points): 60 s on 4 vCPUs (Intel Xeon).", "r²SCAN single point with electric field gradients on a coarser k-mesh as a check (7 atoms, 1,875 k-points): 70 s on 4 vCPUs (Intel Xeon).", "r²SCAN single point (7 atoms, 784 k-points): 38 s on 4 vCPUs (Intel Xeon).", "Together these used 11 vCPU-minutes."]}}